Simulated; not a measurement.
{"formula": "Li4RaB2N4", "space_group": "C2/c", "property": "refractive index and optical absorption", "method": {"name": "r²SCAN by independent particles, moved to HSE06's gap, without excitons, local fields, phonons or spin–orbit coupling", "program": "dft", "known_error": "In our tests on 54 crystals with direct gaps over 1.2 eV, it missed the refractive index measured below the gap by 3% on average, while Abbe numbers were about a quarter too high, and absorption near the edge was often only half the measured."}, "notes": ["Local fields, which are strong in a molecule or a molecular ion, would lower the index most along its bonds, and can halve the birefringence.", "The onsets share the error of HSE06's gap. In our tests on 150 semiconductors to which it gave 1 to 4 eV, HSE06 missed the measured gap by 0.3 eV on average, and was up to about 1 eV too narrow in ionic ones.", "The remaining notes are on the crystal's structure and ground state.", "Nearly all the compounds of Ra from which the hull is built are copies of like elements' compounds, so a missing competing phase is likelier than usual.", "The gap in r²SCAN is typically 20 to 30% too narrow, by our tests."], "caution": "The crystal's structure or ground state is in some doubt; see the notes after the results.", "values": {"refractive_index_at_long_wavelengths": 2.01, "electronic_permittivity": 4.03, "refractive_index_at_589_nm": 2.06, "refractive_index_at_589_nm_by_polarisation": {"at 26° from c": 1.96, "along b": 2.1, "at 10° from a": 2.12}, "birefringence_at_long_wavelengths": 0.138, "birefringence_at_589_nm": 0.154, "abbe_number": 26, "onset_of_direct_absorption_at_1_per_μm_eV": 4.77, "onset_above_band_gap_eV": 1.04, "onset_of_direct_absorption_at_10_per_μm_eV": 5.22, "direct_absorption_at_589_nm_per_μm": 0, "efficiency_of_an_ideal_solar_cell_0.5_μm_thick_by_direct_absorption_percent": 0.0}, "structure": {"cell": {"a": 8.2, "b": 8.133, "c": 8.113, "beta": 105.4}, "sites": [["Li", "8f", 0.082, 0.0902, 0.1225], ["Li", "8f", 0.1328, 0.3043, 0.3783], ["Ra", "4e", 0, 0.686, 0.25], ["B", "8f", 0.2245, 0.4465, 0.0952], ["N", "8f", 0.1198, 0.3339, 0.1284], ["N", "8f", 0.1698, 0.0581, 0.4401]], "relaxed_in": "r²SCAN", "starting_structure": "a guess, made by putting other elements into another crystal's structure, with its cell estimated from like compounds, by learned potentials and a fit to DFT's volumes"}, "ground_state": {"method": "r²SCAN", "program": "dft", "energy_above_hull_meV_per_atom": 0, "magnetic_order": "none"}, "notes_on_the_results": {"notes": ["Every transition is moved up by 0.55 eV, which makes the least direct gap 4.11 eV, as in HSE06. The band gap in HSE06 is 3.72 eV, and without phonons nothing is absorbed between the two.", "The transition across r²SCAN's least direct gap, at Γ, is weak: its Kane energy 2|p|²/m is 0.09 eV, as a mean over polarisations. The first transition at that point whose mean Kane energy is 1 eV or more lies 1.65 eV higher.", "Direct absorption that is under 1 per μm, but can still matter in a thick piece, begins at the least direct gap of 4.11 eV.", "Some polarisation reaches 1 per μm at 4.66 eV, and at 4.94 eV all of them do, a spread of 0.27 eV. The first polarisation lies at 27° from a and the last at 43° from c, 90° apart.", "Up to 11 eV, the mean ε₂, smoothed by 0.1 eV, has peaks of 5.6 at 6.2 eV and 6.7 at 8.2 eV.", "The remaining notes are on the crystal's structure and ground state.", "The crystal's relaxation moved far from the starting structure.", "The crystal's relaxation began in space group P-1 with 22 atoms in the primitive cell, and ended within 0.03 Å of the higher symmetry of space group C2/c."]}, "run_times": {"this_property": ["HSE06 single point with band energies (22 atoms, 24 k-points, bands at 3 k-points): 37 s on 16 vCPUs (Intel Xeon).", "r²SCAN single point with independent-particle optics, 2 runs (22 atoms, 72 k-points): 16 s (1 k-point for the optics, 46 empty bands) and 5.7 min (70 empty bands, k·p interpolation between the k-points) on 16 vCPUs (Intel Xeon).", "Together these used 1.8 vCPU-hours."]}}